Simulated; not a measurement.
{"formula": "Rb3CeBi2S6", "space_group": "C2/m", "property": "refractive index and optical absorption", "method": {"name": "r²SCAN+rVV10 by independent particles, moved to HSE06's gap, without excitons, local fields, phonons or spin–orbit coupling", "program": "dft", "known_error": "In our test on PbTe, whose gap spin–orbit coupling nearly closes, this method falsely made it a solar cell of 28% efficiency."}, "notes": ["Spin–orbit coupling, which is left out, splits a partly filled f shell, and may change the gap and this spectrum markedly.", "The onsets share the error of HSE06's gap. We have no test on such magnets, and in our tests on 44 magnetic insulators of 3d metals HSE06 missed the measured gap by 0.7 eV on average.", "Coordinates of k are in the reciprocal axes of the conventional cell.", "The remaining notes are on the crystal's structure and ground state.", "r²SCAN leaves the 4f electron of trivalent Ce at the Fermi level, which can make an insulator a metal. A partly filled 4f shell has several states in r²SCAN, and a calculation can end in one that is up to 0.1 eV per atom above the lowest.", "The ground state's two gaps alone don't show whether spin–orbit coupling has inverted the bands.", "With spin–orbit coupling a gap in r²SCAN+rVV10 is usually too narrow, unless the bands are inverted, so it needn't be nearer the real one than the gap without.", "r²SCAN+rVV10 can choose the wrong magnetic order, or give one to a crystal that really has none."], "caution": "Some of these results are doubtful; see the notes after them.", "structure": {"cell": {"a": 7.23, "b": 12.523, "c": 7.999, "beta": 107.53}, "sites": [["Rb", "2a", 0, 0, 0], ["Rb", "4g", 0, 0.3327, 0], ["Ce", "2d", 0, 0.5, 0.5], ["Bi", "4h", 0, 0.1666, 0.5], ["S", "4i", 0.2315, 0, 0.7016], ["S", "8j", 0.235, 0.3322, 0.7015]], "relaxed_in": "r²SCAN+rVV10", "starting_structure": "a calculated one from the Alexandria database"}, "values": {"refractive_index_at_long_wavelengths": 2.26, "electronic_permittivity": 5.12, "refractive_index_at_589_nm": 2.35, "refractive_index_at_589_nm_by_polarisation": {"perpendicular to the ab plane": 2.23, "along b": 2.41, "along a": 2.41}, "birefringence_at_long_wavelengths": 0.149, "birefringence_at_589_nm": 0.174, "abbe_number": 20, "onset_of_direct_absorption_at_1_per_μm_eV": 4.83, "onset_above_band_gap_eV": 1.91, "onset_of_direct_absorption_at_10_per_μm_eV": 5.02, "direct_absorption_at_589_nm_per_μm": 0, "efficiency_of_an_ideal_solar_cell_0.5_μm_thick_by_direct_absorption_percent": 1.5}, "ground_state": {"method": "r²SCAN+rVV10", "program": "dft", "energy_above_hull_meV_per_atom": 0, "magnetic_order": "ferromagnetic", "kind_of_order_is_decided_in_this_method": false}, "notes_on_the_results": {"notes": ["Spin–orbit coupling takes much of r²SCAN+rVV10's gap, so this spectrum, which lacks it, may be far from the real one.", "Every transition is moved up by 1.99 eV, which makes the least direct gap 2.92 eV, as in HSE06. That is also its band gap.", "The transition across r²SCAN+rVV10's least direct gap, at the zone-boundary point k = (0, 0, 0.5), is forbidden or nearly so: its Kane energy 2|p|²/m is under 0.01 eV. The first transition at that point whose mean Kane energy is 1 eV or more lies 2.13 eV higher.", "Direct absorption that is under 1 per μm, but can still matter in a thick piece, begins at the least direct gap of 2.92 eV.", "Some polarisation reaches 1 per μm at 3.36 eV, but from 3.43 to 4.78 eV none does, and only at 4.90 eV do they all. The first polarisation lies along b and the last perpendicular to the ab plane, 90° apart. In between, the strongest absorption falls back to 0.22 per μm, at 3.58 eV.", "Up to 10 eV, the mean ε₂, smoothed by 0.1 eV, has peaks of 15 at 5.9 eV and 5.8 at 9.1 eV.", "Sunlight (AM1.5G) offers 2.3 mA/cm² above the band gap of 2.92 eV, of which a film 500 nm thick on a mirror, with no reflection at its front, absorbs 0.6. With only the radiative loss of a perfect absorber with that gap, a film's efficiency would be 1.5%. That is as uncertain as the absorption near the edge.", "The shift exceeds the gap that it corrects, so the strength of the absorption near the edge is uncertain. Where that absorption is strong, the index is uncertain too, even at long wavelengths. In a magnet one shift for all transitions is crude, and those within an ion's own shell, which colour many such crystals, are missing. With Bi, spin–orbit coupling could lower the edge by anything from almost nothing to about 1.2 eV, and no value from this spectrum is corrected for that. If p, d or f levels of Bi form a band edge, spin–orbit coupling mixes them, which can brighten a weak or forbidden transition, though not one that parity forbids, and can shrink the spread between polarisations. r²SCAN+rVV10 misplaces the f levels of Ce, so the transitions from or to them are unreliable.", "A weaker band lies below the main absorption, and the onset at 1 per μm may be either's.", "The remaining notes are on the crystal's structure and ground state.", "The magnetic order is undecided, since the lowest states are too close to rank with confidence.", "Beside the open 4f shell of trivalent Ce, the gap in r²SCAN+rVV10 usually opens at the 4f levels, and one of this size was typically a third of HSE06's in our tests."]}, "run_times": {"this_property": ["HSE06 single point with band energies (12 atoms, 3×3×3 k-mesh, bands at 7 k-points, spin-polarised): 3.6 min on 16 vCPUs (AMD EPYC).", "r²SCAN+rVV10 single point with independent-particle optics, 2 runs (12 atoms, 160 k-points, spin-polarised): 35 s (1 k-point for the optics, 32 empty bands) and 21 min (74 empty bands, k·p interpolation between the k-points) on 16 vCPUs.", "Together these used 6.7 vCPU-hours."]}}